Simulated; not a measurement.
{"formula": "Y2PSe", "space_group": "Pmmn", "property": "electric field gradients and quadrupole couplings", "method": {"name": "r²SCAN", "program": "dft", "known_error": "In our tests on 74 crystals, 83 quadrupole couplings of various elements lay typically 10% from the measured ones, and within 25% four times in five, though small ones can be far off."}, "notes": ["The gradients are for atoms at rest. Vzz is the tensor's principal value of largest size. A site's number counts its element's sites in the structure's order."], "caution": "Some of these results are doubtful; see the notes after them.", "structure": {"origin_choice": 2, "cell": {"a": 4.029, "b": 5.705, "c": 8.162}, "sites": [["Y", "2a", 0.25, 0.25, 0.1107], ["Y", "2a", 0.25, 0.25, 0.6468], ["P", "2b", 0.25, 0.75, 0.125], ["Se", "2b", 0.25, 0.75, 0.6201]], "relaxed_in": "r²SCAN", "starting_structure": "a calculated one from the Alexandria database"}, "values": {"sites": {"Y1": {"Vzz_1e21_V_per_m2": -2.61, "asymmetry": 0.21}, "Y2": {"Vzz_1e21_V_per_m2": 2.54, "asymmetry": 0.27}, "P": {"Vzz_1e21_V_per_m2": 1.42, "asymmetry": 0.3, "Vzz_axis": "along b (towards a neighbouring Y)"}, "Se": {"Vzz_1e21_V_per_m2": -1.81, "asymmetry": 0.27}}}, "ground_state": {"method": "r²SCAN", "program": "dft", "energy_above_hull_meV_per_atom": 10, "magnetic_order": "none"}, "notes_on_the_results": {"notes": ["By Löwdin's projections, P's p orbital along the axis of Vzz holds 1.34 electrons, and the two across it 1.37 each on average. These counts move charge from anions to cations, so they compare only between sites with like neighbours, and to about 0.03 electron. In our tests an imbalance of under 0.2 electron followed the gradient poorly.", "At Y1, Y2 and Se, a coarser mesh of k-points may change the gradient by up to a quarter, or by 0.04 × 10²¹ V/m² where it is small.", "The remaining notes are on the crystal's structure and ground state.", "The crystal lies 10 meV per atom above another structure of this formula, one built by analogy with a form of Y₂PS, in space group R-3m."]}, "run_times": {"this_property": ["r²SCAN single point with electric field gradients, 2 runs (8 atoms): 11 s (1,008 k-points) and 17 s (1,960 k-points) on 16 vCPUs (AMD EPYC).", "r²SCAN single point (8 atoms, 490 k-points): 25 s on 4 vCPUs (AMD EPYC).", "Together these used 9.1 vCPU-minutes."]}}